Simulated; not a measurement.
{"formula": "Mn3O4", "space_group": "I4_1/amd", "property": "each d shell's own U and V, and the gap and moments with them", "method": {"name": "linear response for U and V, starting from the crystal as relaxed in r²SCAN+U (U = 1.7 eV on Mn)", "program": "dft", "settings": {"element": "Mn"}, "run_in": "PBEsol+U+V", "as_run": ["The DFT code calculated U and V by linear response in PBEsol, in the ground state's magnetic order and with no atom moved, and repeated that until they were self-consistent."], "by_quantity": ["band gap, spin moment of Mn: PBEsol with its own U and V"], "in_general": "U, the repulsion within a d shell, and V, that with the ligands' p shells, come from their occupations' response to shifted levels, self-consistently in PBEsol, on the ground state's structure and magnetic order. A U belongs to its functional and orbitals, here the 2+ ions'. Gaps missed measured ones by 0.7 eV on average. A 3d oxide's valence top can be falsely O p, as in LiCoO₂. The DFT code calculates the states, their responses and each U and V. Our own scripts take means, gaps and orbitals' shares from its outputs, and the middle of any V that it gives only as a range.", "caveats": ["U and V are calculated, but the orbitals on which they act were chosen here partly for giving gaps nearer to some measured ones, perhaps including this crystal's."]}, "notes": ["The DFT code calculated U and V by linear response in PBEsol, in the ground state's magnetic order and with no atom moved, and repeated that until they were self-consistent."], "values": {"mean_U_by_linear_response_in_eV": 6.86, "mean_V_to_the_ligands_by_linear_response_in_eV": 0.97, "band_gap_by_PBEsol+U+V_in_eV": 1.99, "largest_moment_of_an_atom_by_PBEsol+U+V_in_μB": 4.07, "d_share_of_the_valence-band_top_by_PBEsol+U+V_in_%": 27}, "structure": {"origin_choice": 2, "cell": {"a": 5.78, "c": 9.48}, "sites": [["Mn", "4a", 0, 0.75, 0.125], ["Mn", "8d", 0, 0, 0.5], ["O", "16h", 0, 0.0277, 0.258]], "relaxed_in": "r²SCAN+U (U = 1.7 eV on Mn)", "starting_structure": "a measured one from the Crystallography Open Database"}, "notes_on_the_results": {"notes": ["U: Mn1 7.01 and Mn2 6.79 eV. V: Mn–O 1.03 to 1.10 eV at 1.93 Å and 0.63 eV at 2.30 Å, with 1.02 to 1.15 eV at lengths between.", "Raising the d levels of one Mn atom drives electrons out of its shell at 0.125 per eV with the potential held, and at 0.0653 once the other electrons have responded, on average over the Mn atoms. U is roughly the difference of those two rates' reciprocals.", "Occupations of the natural d orbitals, out of 1: Mn1, 5.17 electrons, majority 0.99 × 5 and minority 0.06 × 3, 0.02 × 2; Mn2, 4.99 electrons, majority 0.99 × 4, 0.50 and minority 0.24, 0.11, 0.05 × 3.", "Band gap: U and V give 1.99 eV, the same U alone gives 1.42 eV, and plain PBEsol gives 0.70 eV.", "Moments within atomic spheres, with U and V, with the same U alone and with neither, in turn: Mn1 4.07, 4.09 and 3.79; Mn2 3.39, 3.47 and 3.08 μB.", "Within 0.3 eV of the k-mesh's band edges, the valence band is 70% O p and 27% Mn d, and the conduction band 52% Mn d and 36% O p. Here d is counted on the 2+ ions' orbitals. So large a U sinks the filled d levels too far: the top came out mostly O p even in oxides whose real top is a 3d shell's, such as LiCoO₂, so this can't show whether the real top is d or p."]}, "run_times": {"this_calculation": ["PBEsol+U+V self-consistent Hubbard parameters by DFPT with ground states and bands (14 atoms, 2×2×2 k-mesh, 4-point q-mesh, spin-polarised): 5.5 min on 16 vCPUs (Intel Xeon)."]}}